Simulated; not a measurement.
{"conductor": "MoSi2 (C11b)", "boundary": "(112)[1-10] symmetric tilt boundary", "disorientation_deg": 60, "guest": "Ru in place of Mo", "series": ["The resistance that guests add to the (112)[1-10] symmetric tilt boundary of MoSi2 (C11b)", "The resistance that Ru adds to conductors' grain boundaries"], "method": "Landauer transmission at zero bias between two semi-infinite perfect crystals, from plane-wave PAW DFT in our DFT code, in r²SCAN, PBEsol and LAK (the meta-GGA of Lebeda, Aschebrock and Kümmel), all on one structure. The junction's potential comes from a slab of 107 atoms, with about 25 Å or more of each crystal, k-points that span 38 Å or more, a Gaussian smearing of 0.1 eV and no search for lower electronic states. The program then solved that slab again with Fermi–Dirac occupations at 300 K, on k-points that it chose for an error of 1% in the resistance (1024 inequivalent ones in r²SCAN, where the table of runs counts the first run's). Each crystal's potential comes from a bulk run of its own. The plane waves fade out smoothly around 450 eV in r²SCAN, 360 eV in PBEsol and 570 eV in LAK. The conductance per area, G, is averaged over the electrons' energies at 300 K, with the atoms at rest, and is summed over 1,485 inequivalent k-points in r²SCAN, which the program refined. With G₁ and G₂ the perfect crystals' ballistic conductances, the specific resistance is 1/G − (1/G₁ + 1/G₂)/2, a formula that takes the arriving electrons' directions to be randomised. 1 fΩ m² is 10⁻¹⁵ Ω m². Those sizes and methods are of the cell with 4.89 guests per nm². The clean boundary has the same cutoffs, in its own repeat.", "structure_found_by": "The clean boundary is flat, ordered and at 0 K. 1,605 trials on interatomic potentials, ranked by the learned potential PET-MAD, proposed its forms, at the crystal's own composition. r²SCAN relaxed the best in a periodic bicrystal, whose boundaries are about 14 Å apart, and this is the lowest that ended soundly, or the simplest that ties with it. It was then set between two perfect crystals at r²SCAN's lattice, which were held at the offset of that bicrystal's grains, and r²SCAN relaxed the 21 Å between them again, in a slab with about 7 Å or more of each. At 1.22 guests per nm², a learned potential proposed the guest's sites, r²SCAN relaxed 2 of them, and the lowest sound one was taken. Each denser cell starts from that site in a smaller repeat, with no new search, so it needn't be the lowest form at its coverage, and whether it would form wasn't calculated. Every cell was relaxed as a bicrystal with guests at one of its two boundaries, whose grains could part and slide, and then between perfect crystals as the clean one was. The guests are an ordered array, and not a random one. The dilute guest had no moment over 0.1 μB, so no cell has spin.", "tests": "On 15 ordered grain boundaries in 11 conductors, 25 Å of each crystal in the slab changed the resistance by at most 0.5%. Relaxing a region about 10 Å thicker around each of those boundaries changed its resistance by at most 2%. As a second code, SIESTA with TBtrans repeated 200 of our smaller ordered boundaries in PBEsol, on the same structures and by the same formula. Of those, 95 had a guest, and 183 were drawn at random. It gave no result on 2 more. Our DFT code's whole resistance differed from SIESTA's by a median 1.3%, and by at most 20%. In seven null tests, in which the guest was the host's own atom in a shaken supercell, the resistance came within 1.5% of the clean boundary's, and our margin for a real change is twice that. Without the refined run, what the guests add in the main method moved by a median 0.2% of the clean boundary's resistance, and by at most 3%, in 51 cells of 19 cases. A null test at copper's coherent twin was then 3.6% off, so without that run the margin is 7% at a boundary that reflects under a tenth. None of those 51 cells was of this crystal.", "lab_check": "We found no usable measurement of what a known amount of an impurity adds to a boundary's resistance. On elemental metals' clean boundaries this method missed its lab check, as in earlier studies, since real polycrystals resisted up to several times as much.", "the_dilute_site": {"about": "In r²SCAN, PBEsol and RPBE, on r²SCAN's structures, scaled to each method's lattice, at a fixed length and at 0 K. A negative energy favours the boundary over the guest's lowest such site in the bulk. That form was also relaxed in a larger cell, of 432 sites, and these energies count from there. In 20 tests, twice the area moved such an energy by about 0.04 eV on average (3 to 6% of the mean size), and by 0.2 eV at most. The lab check above isn't of these energies.", "sort": "in place of Mo", "distance_from_the_boundary's_plane_A": 2.27, "segregation_energy_eV": {"r²SCAN": -0.33, "PBEsol": -0.3, "RPBE": -0.31}}, "by_coverage": [{"guests_per_nm2": 1.22, "guests'_spacing_along_their_rows_and_between_those_A": [9.1, 9.1], "doubts": ["Some of these results are doubtful; see the notes after them."], "results": {"r²SCAN": {"specific_resistance_fOhm_m2": 17.3, "conductance_per_fOhm_m2": 0.04006, "perfect_crystal's_ballistic_conductance_per_fOhm_m2": 0.13, "percent_of_channels_reflected": 69.2, "program's_estimate_of_the_k_sum's_error_in_the_conductance_percent": 1.0}, "PBEsol": {"specific_resistance_fOhm_m2": 15.0, "conductance_per_fOhm_m2": 0.04557, "perfect_crystal's_ballistic_conductance_per_fOhm_m2": 0.144, "percent_of_channels_reflected": 68.4, "program's_estimate_of_the_k_sum's_error_in_the_conductance_percent": 1.0}, "LAK": {"specific_resistance_fOhm_m2": 20.2, "conductance_per_fOhm_m2": 0.03474, "perfect_crystal's_ballistic_conductance_per_fOhm_m2": 0.116, "percent_of_channels_reflected": 70.1, "program's_estimate_of_the_k_sum's_error_in_the_conductance_percent": 1.0}}, "clean_boundary's_specific_resistance_fOhm_m2": {"r²SCAN": 14.8, "PBEsol": 13.7, "LAK": 16.4}, "added_resistance_fOhm_m2": {"r²SCAN": 2.4, "PBEsol": 1.3, "LAK": 3.8}, "added_as_percent_of_the_clean": {"r²SCAN": 16, "PBEsol": 10, "LAK": 23}, "agreement": "All 3 methods with a value have it raise the resistance, by 10% to 23%.", "in_r²SCAN": {"guest's_neighbours_within_1.25_times_its_shortest_bonds_A": {"Si": [2.43, 2.51, 2.54, 2.59, 2.59, 2.61, 2.63, 2.67, 2.67], "Mo": [3.08, 3.08]}, "widening_over_the_clean_boundary_A": 0.0, "grains'_slide_from_the_start_A": 0.01, "largest_change_in_a_distance_under_3.5_A_from_the_start_A": 0.01, "guest's_Bader_charge_e": -0.74}, "notes_on_the_results": {"doubts": ["The methods differ by more than twofold on what the guest adds, so its size is unsettled.", "In r²SCAN and PBEsol and LAK this cell or the clean one lacks the second, refined self-consistent run, so their difference is less sure.", "That matters more in this crystal. ", "In the transmission's longer slab r²SCAN leaves a force of 0.12 eV/Å on a relaxed atom.", "In r²SCAN, PBEsol and LAK: a crystal has few channels. "]}}, {"guests_per_nm2": 2.44, "guests'_spacing_along_their_rows_and_between_those_A": [6.4, 6.4], "doubts": ["Some of these results are doubtful; see the notes after them."], "results": {"r²SCAN": {"specific_resistance_fOhm_m2": 34.3, "conductance_per_fOhm_m2": 0.02383, "perfect_crystal's_ballistic_conductance_per_fOhm_m2": 0.13, "percent_of_channels_reflected": 81.7, "program's_estimate_of_the_k_sum's_error_in_the_conductance_percent": 1.0}, "PBEsol": {"specific_resistance_fOhm_m2": 29.2, "conductance_per_fOhm_m2": 0.02766, "perfect_crystal's_ballistic_conductance_per_fOhm_m2": 0.144, "percent_of_channels_reflected": 80.9, "program's_estimate_of_the_k_sum's_error_in_the_conductance_percent": 1.0}, "LAK": {"specific_resistance_fOhm_m2": 38.8, "conductance_per_fOhm_m2": 0.02112, "perfect_crystal's_ballistic_conductance_per_fOhm_m2": 0.116, "percent_of_channels_reflected": 81.8, "program's_estimate_of_the_k_sum's_error_in_the_conductance_percent": 1.0}}, "clean_boundary's_specific_resistance_fOhm_m2": {"r²SCAN": 14.8, "PBEsol": 13.7, "LAK": 16.4}, "added_resistance_fOhm_m2": {"r²SCAN": 19.4, "PBEsol": 15.5, "LAK": 22.4}, "added_as_percent_of_the_clean": {"r²SCAN": 131, "PBEsol": 113, "LAK": 137}, "agreement": "All 3 methods with a value have it raise the resistance, by 113% to 137%.", "in_r²SCAN": {"guest's_neighbours_within_1.25_times_its_shortest_bonds_A": {"Si": [2.44, 2.46, 2.53, 2.53, 2.57, 2.6, 2.62, 2.63, 2.75], "Mo": [3.04]}, "widening_over_the_clean_boundary_A": 0.01, "grains'_slide_from_the_start_A": 0.16, "largest_change_in_a_distance_under_3.5_A_from_the_start_A": 0.29, "guest's_Bader_charge_e": -0.78}, "notes_on_the_results": {"doubts": ["In r²SCAN and PBEsol and LAK this cell or the clean one lacks the second, refined self-consistent run, so their difference is less sure.", "That matters more in this crystal. ", "In the transmission's longer slab r²SCAN leaves a force of 0.12 eV/Å on a relaxed atom.", "In r²SCAN, PBEsol and LAK: a crystal has few channels. "]}}, {"guests_per_nm2": 4.89, "guests'_spacing_along_their_rows_and_between_those_A": [4.5, 4.5], "doubts": ["Some of these results are doubtful; see the notes after them."], "results": {"r²SCAN": {"specific_resistance_fOhm_m2": 30.9, "conductance_per_fOhm_m2": 0.0259, "perfect_crystal's_ballistic_conductance_per_fOhm_m2": 0.13, "percent_of_channels_reflected": 80.1, "program's_estimate_of_the_k_sum's_error_in_the_conductance_percent": 0.8}, "PBEsol": {"specific_resistance_fOhm_m2": 23.6, "conductance_per_fOhm_m2": 0.03273, "perfect_crystal's_ballistic_conductance_per_fOhm_m2": 0.144, "percent_of_channels_reflected": 77.3, "program's_estimate_of_the_k_sum's_error_in_the_conductance_percent": 0.8}, "LAK": {"specific_resistance_fOhm_m2": 40.7, "conductance_per_fOhm_m2": 0.02029, "perfect_crystal's_ballistic_conductance_per_fOhm_m2": 0.116, "percent_of_channels_reflected": 82.6, "program's_estimate_of_the_k_sum's_error_in_the_conductance_percent": 0.9}}, "clean_boundary's_specific_resistance_fOhm_m2": {"r²SCAN": 14.8, "PBEsol": 13.6, "LAK": 16.3}, "added_resistance_fOhm_m2": {"r²SCAN": 16.2, "PBEsol": 10.0, "LAK": 24.4}, "added_as_percent_of_the_clean": {"r²SCAN": 110, "PBEsol": 74, "LAK": 149}, "agreement": "All 3 methods with a value have it raise the resistance, by 74% to 149%.", "in_r²SCAN": {"guest's_neighbours_within_1.25_times_its_shortest_bonds_A": {"Si": [2.46, 2.48, 2.54, 2.55, 2.57, 2.6, 2.61, 2.62, 2.77], "Mo": [3.06, 3.07]}, "widening_over_the_clean_boundary_A": 0.0, "grains'_slide_from_the_start_A": 0.29, "largest_change_in_a_distance_under_3.5_A_from_the_start_A": 0.3, "guest's_Bader_charge_e": -0.72}, "notes_on_the_results": {"doubts": ["The methods differ by more than twofold on what the guest adds, so its size is unsettled.", "In the transmission's longer slab r²SCAN leaves a force of 0.13 eV/Å on a relaxed atom.", "In r²SCAN, PBEsol and LAK: a crystal has few channels. "]}}], "the_boundary": {"about": "In r²SCAN, for the clean boundary in the periodic bicrystal. A bond joins unlike atoms within 3.28 Å. An atom is disturbed if its neighbours lie, as a root mean square, over a tenth of the shortest bond from their places in either grain.", "lattice_constants_A": [3.202, 3.202, 7.818], "energy_J_m2": 1.623, "excess_volume_A3_per_A2": 0.39, "repeat's_area_A2": 20.5, "the_boundary's_plane_is": "a mirror", "disturbed_atoms_per_nm2": 34.2, "net_bonds_missing_per_nm2": 9.8, "shortest_distances_A": {"bicrystal": {"Mo–Mo": 3.16, "Mo–Si": 2.44, "Si–Si": 2.26}, "bulk": {"Mo–Mo": 3.2, "Mo–Si": 2.6, "Si–Si": 2.58}}}, "structure_at_4.89_guests_per_nm2": {"guest's_place_among_the_atoms_between_counted_from_0": 12, "repeat_in_the_plane_A": [[4.528, 0.0, 0.0], [0.0, 4.5174, 0.0]], "lower_crystal": {"fills_the_heights_below_A": 3.792, "vectors_A": [[0.0, 4.5174, 0.0], [-4.528, 0.0, 0.0], [2.264, 1.1347, 1.9591]], "atoms_A": [["Mo", 3.408, 3.957, 6.073], ["Si", 3.408, 1.689, 7.387], ["Si", 3.408, -0.54, 8.678]]}, "atoms_between_A": [["Mo", 1.144, 2.822, 4.126], ["Si", 3.409, 1.705, 4.749], ["Si", 1.145, 0.55, 5.417], ["Mo", 3.409, 3.959, 6.091], ["Si", 1.146, 2.841, 6.705], ["Si", 3.41, 1.69, 7.392], ["Mo", 1.146, 0.574, 8.041], ["Si", 3.413, 3.979, 8.697], ["Si", 1.15, 2.82, 9.317], ["Mo", 3.413, 1.715, 10.03], ["Si", 1.153, 0.587, 10.53], ["Si", 3.386, 3.979, 11.412], ["Ru", 1.16, 2.816, 11.777], ["Si", 3.308, 1.839, 12.804], ["Si", 0.933, 0.474, 12.939], ["Mo", 3.041, 4.119, 14.107], ["Si", 0.854, 0.582, 15.221], ["Si", 3.125, 1.876, 15.451], ["Mo", 0.861, 2.898, 16.3], ["Si", 3.123, 4.037, 16.857], ["Si", 0.861, 0.637, 17.653], ["Mo", 3.127, 1.776, 18.19], ["Si", 0.863, 2.892, 18.842], ["Si", 3.128, 4.042, 19.52], ["Mo", 0.865, 0.639, 20.183], ["Si", 3.129, 1.756, 20.805], ["Si", 0.865, 2.908, 21.485], ["Mo", 3.13, 4.025, 22.125], ["Si", 0.866, 0.621, 22.78], ["Si", 3.13, 1.775, 23.447], ["Mo", 0.866, 2.891, 24.086]], "upper_crystal": {"fills_the_heights_above_A": 24.41, "vectors_A": [[0.0, -4.5174, 0.0], [4.528, 0.0, 0.0], [-2.264, -1.1347, 1.9591]], "atoms_A": [["Mo", 0.866, 0.645, 20.17], ["Si", 0.866, 2.913, 21.483], ["Si", 0.866, 5.142, 22.774]]}}, "run_times": ["r²SCAN relaxation between two leads, in our DFT code (53 atoms): 12 s on one H200.", "r²SCAN relaxation of a bicrystal and its third vector, in our DFT code, 2 runs (84 to 168 atoms): 90 to 205 s each on 32 vCPUs (AMD EPYC, Intel Xeon).", "r²SCAN relaxation of a bicrystal and its third vector, in our DFT code, 2 runs (84 to 168 atoms): 9 to 12 s each on one H200.", "r²SCAN relaxation between two leads, in our DFT code, 3 runs (53 to 212 atoms): 42 to 237 s each on 32 vCPUs (AMD EPYC, Intel Xeon).", "r²SCAN transmission in our DFT code, 3 runs (107 to 428 atoms): 742 to 14,154 s each on 32 vCPUs (AMD EPYC, Intel Xeon).", "PBEsol transmission in our DFT code, 3 runs (107 to 428 atoms): 233 to 8,008 s each on 32 vCPUs (AMD EPYC, Intel Xeon).", "LAK transmission in our DFT code, 3 runs (107 to 428 atoms): 1,507 to 24,202 s each on 32 vCPUs (Intel Xeon).", "r²SCAN relaxation of a bicrystal and its third vector, in our DFT code, 2 runs (42 atoms): 14 to 90 s each on 16 vCPUs (AMD EPYC, Intel Xeon).", "r²SCAN transmission in our DFT code (107 atoms): 1,380 s on one H100.", "PBEsol transmission in our DFT code, 2 runs (107 atoms): 98 to 287 s each on one H100.", "LAK transmission in our DFT code (107 atoms): 3,088 s on one H100.", "r²SCAN transmission in our DFT code (107 atoms): 157 s on one H200.", "LAK transmission in our DFT code (107 atoms): 167 s on one H200."]}